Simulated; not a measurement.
{"formula": "Pr3Ag4Sn4", "space_group": "Immm", "property": "surface energy and work function", "of": {"face": "(0 0 1)", "terminations": ["half a plane of Pr, with 2 Ag at 0.61 Å beneath it as cut", "half a plane of Pr, with PrSn2 at 2.04 Å beneath it as cut"]}, "method": {"name": "r²SCAN on a slab", "program": "our DFT code", "known_error": "In our r²SCAN tests, work functions were 0.2 eV too low on average and up to 0.7 (37 faces of 16 crystals), and five elements' mean surface energies within 21% of measurement; compounds' are untested."}, "notes": ["The surface stress is rough: in our test on one face of a metal, it went from 0.8 to 1.9 N/m with the mesh and the thickness.", "The cut leaves half of one plane on each side, and a face that ends in a whole plane can have very different values.", "The cut breaks 11.5 Pr–Sn (3.36 to 3.42 Å), 8.6 Pr–Ag (3.32 to 3.43 Å), 5.8 Ag–Sn (2.78 Å) and 1.4 Pr–Pr (4.07 Å) bonds per nm², for the two new faces together.", "The slab's two sides differ, so its energy and stress are their means, and any pair of numbers is in the order of the terminations.", "The slab is bare and stoichiometric. A learned potential (PET-OMat) chose its cut and starting positions, from which r²SCAN relaxed it, with its middle held. A reconstruction may have been missed, and no other thickness was tried.", "The values leave out spin–orbit coupling.", "The remaining notes are on the crystal's structure and ground state.", "Pr is calculated as trivalent, with its 4f electrons held in the core, so their moment and levels are left out. Its PAW file is pslibrary's, regenerated with an added f projector that was set by agreement with VASP.", "The ground state's values with spin–orbit coupling are our DFT code's without it, plus the changes that VASP finds in r²SCAN, since our DFT code can't add it with our PAW files that hold 4f electrons in the core."], "structure": {"cell": {"a": 4.696, "b": 7.403, "c": 15.606}, "sites": [["Pr", "2a", 0, 0, 0], ["Pr", "4j", 0.5, 0, 0.3696], ["Ag", "8l", 0, 0.3067, 0.3304], ["Sn", "4h", 0, 0.1935, 0.5], ["Sn", "4i", 0, 0, 0.2156]], "relaxed_in": "r²SCAN", "starting_structure": "a calculated one from the Materials Project", "slab": {"atoms": 44, "thickness_A": 15.6, "surface_cell": {"a": 7.4, "b": 9.39, "gamma": 90.0}}}, "values": {"mean_surface_energy_J_per_m2": 1.1, "work_function_eV": [3.27, 2.68], "mean_tensile_surface_stress_averaged_over_directions_N_per_m": 0.4, "outer_atoms_move_out_from_slab_middle_A": [{"Pr": -0.24}, {"Pr": -0.39}]}, "ground_state": {"method": "r²SCAN", "program": "our DFT code", "energy_above_hull_meV_per_atom": 0, "magnetic_order_without_4f_moments": "none"}, "notes_on_the_results": {"notes": ["Another cut of this face gives 1.15 J/m², as the mean of its two sides."]}, "run_times": {"this_property": ["The learned potential PET-OMat, first guess at the structure, which DFT may not use (11 atoms): 9 s on 4 vCPUs (AMD EPYC).", "The learned potential PET-OMat, screening and relaxations of candidate slabs, 4 runs (at most 112 atoms): from 41 s (1 face) to 6.6 min (13 faces) on 16 vCPUs, summing to 9.7 min.", "Our DFT code, r²SCAN relaxation in a fixed cell, 4 runs (cell with vacuum): from 40 s (22 atoms, 40 k-points, 5 steps) to 76 s (44 atoms, 20 k-points, 5 steps) on 16 vCPUs (AMD EPYC), summing to 4.2 min.", "Our DFT code, r²SCAN single point, 8 runs: from 31 s (11 atoms, 840 k-points) to 2.4 min (44 atoms, 48 k-points, cell with vacuum) on 16 vCPUs (AMD EPYC), summing to 8.9 min.", "Together these used 6.1 vCPU-hours.", "These runs were for 4 cuts of its faces together."]}}